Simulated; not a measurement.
{"formula": "Ba3Ca2Si2N6", "space_group": "C2/c", "property": "point defect", "of": {"defect": "Li on Ca's site"}, "method": {"name": "HSE06 supercell at one k-point, with the atoms held where r²SCAN left them after a search in PBEsol, and corrected for its size", "program": "VASP 6.6.1, with our DFT code for the band gap and the permittivities, and pydefect 0.10.1 for the correction", "known_error": "Only two deep acceptors' levels were checked, which were 0.06 and 0.13 eV deeper than measured; it binds localised holes less deeply than our study in r²SCAN, by up to 2 eV in the widest gaps."}, "notes": ["Charges from +1 to −1 were calculated, in a supercell of 78 atoms whose images lie 10.1 Å apart. There, at one mean-value k-point, away from Γ, VASP relaxed nine defect structures with PBEsol, and then, with r²SCAN, the best at each charge that the defect held. A relaxation stops, often at its first step in the second functional, once it is predicted to gain under 4 meV more in the first or 8 meV in the second, and that gain is counted. One that runs out of steps may have up to 50 meV left. The size correction (after Kumagai and Oba) uses a static permittivity of 16.4 to 19.9 by axis.", "Only the nearest neighbours are listed, so longer bonds may be left out.", "The remaining notes are on the crystal's structure and ground state.", "The gap in r²SCAN is typically 20 to 30% too narrow, by our tests."], "caution": "Some of these results are doubtful; see the notes after them.", "values": {"host_band_gap_eV": 2.63, "stable_charges": [0, -1], "further_charges_may_be_stable": true, "transition_levels": [{"charges": "0/-1", "above_valence_band_eV": 0.32, "below_conduction_band_eV": 2.32}]}, "structure": {"cell": {"a": 10.06, "b": 6.833, "c": 13.288, "beta": 101.51}, "sites": [["Ba", "4e", 0, 0.0964, 0.25], ["Ba", "8f", 0.0599, 0.2373, 0.9923], ["Ca", "8f", 0.152, 0.4406, 0.7174], ["Si", "8f", 0.221, 0.3511, 0.4205], ["N", "8f", 0.0637, 0.4535, 0.3707], ["N", "8f", 0.1671, 0.1036, 0.6613], ["N", "8f", 0.2126, 0.0908, 0.4461]], "relaxed_in": "r²SCAN", "starting_structure": "a calculated one from the Materials Project"}, "ground_state": {"method": "r²SCAN", "program": "our DFT code", "energy_above_hull_meV_per_atom": 0, "magnetic_order": "none"}, "notes_on_the_results": {"notes": ["VASP then ran HSE06 on three of the defect's structures and on the perfect cell, with the atoms held. Those are the states that were stable in r²SCAN or might become so, and the hybrid hasn't tested any other charge. The valence-band top is the perfect cell's highest level, moved by r²SCAN's step from its k-point to the true top, and the gap of 2.6 eV is HSE06's by our DFT code.", "As the Fermi level rises through the gap, the defect's charge goes from 0 to −1. (0/−1) lies 0.32 eV above the valence-band top and 2.32 eV below the conduction-band bottom. No positive state was found to be stable in the gap (but no starting structure put a second hole into the first one's distortion).", "Counting from the valence-band top, the study from r²SCAN's energies, in the same gap, has (0/−1) at 0.42 eV. That study's energy at a charge of 0 isn't plain r²SCAN's, whose self-interaction tends to spread a carrier. The trapped hole's energy is taken from its orbital, as calculated in the same structure without that carrier.", "At a charge of −1, it has 3 N at 2.08 to 2.28 Å, where Ca had 5 N at 2.36 to 2.79 Å (of which 2 N are now 3.09 to 3.49 Å away), and lies 0.6 Å off the site. At a charge of 0, with one unpaired electron and 69% of the atoms' spin on two N, it has 3 N at 2.14 to 2.26 Å, where Ca had 5 N at 2.36 to 2.79 Å (of which 2 N are now 2.78 to 3.32 Å away), and lies 0.4 Å off the site.", "With self-interaction taken out, the study in r²SCAN traps a hole 0.42 eV from the valence-band top, at a charge of 0. Methods can differ by half an eV or more on such a carrier, even on one structure.", "HSE06 often makes so wide a gap too narrow, by a few tenths of an eV or, in the widest, by over 2 eV, so levels may lie further from one edge or both than is given, and one just inside the true gap may be missed."]}, "run_times": {"this_property": ["Our DFT code, r²SCAN single point (26 atoms, 24 k-points): 15 s on 4 vCPUs (AMD EPYC).", "Our DFT code, HSE06 single point with band energies (26 atoms, 30 k-points, bands at 2 k-points): 3.7 min on 16 vCPUs (AMD EPYC).", "Our DFT code, r²SCAN single point with band energies (26 atoms, 42 k-points, bands at 4 k-points): 9 s on 16 vCPUs (AMD EPYC).", "Our DFT code, r²SCAN DFPT Γ-point phonons, permittivity and Born charges with their ground state (26 atoms, 36 k-points, further k-points of its own for the field's response): 2.3 min on 16 vCPUs (AMD EPYC).", "pydefect, finite-size charge corrections, 18 runs: 2 to 4 s each on 4 vCPUs, summing to 52 s.", "Its runs, timed or not, include those on the perfect crystal, and the semilocal search for the defect's structures."]}}